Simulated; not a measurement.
{"formula": "Ba3PaZr2O9", "space_group": "P-3m1", "property": "Bader charges", "method": {"name": "r²SCAN, with Bader's analysis of the density", "program": "our DFT code", "known_error": "In our tests on over 100 crystals, our DFT code's and VASP's mean charges of an element differed by 0.01 e in the median, and by about 0.3 e at most, in perchlorates, where our DFT code's match a calculation with all the electrons."}, "notes": ["A Bader charge is not an oxidation state: in a salt it's usually smaller, and in an alloy it also counts how the atoms share the space.", "Our own script averages the atoms' charges, and gives any maximum of the density on a bond between two like atoms of a non-metal or metalloid to those atoms.", "Electrons between the atoms, as in an electride, count as an atom's unless the density has a maximum there.", "The values leave out spin–orbit coupling.", "The remaining notes are on the crystal's structure and ground state.", "Few compounds of Pa have been made, so a missing competing phase is likelier than usual.", "A partly filled 5f shell has several states in r²SCAN, and a calculation can end in one that is up to 0.1 eV per atom above the lowest, with another gap and another ranking of the magnetic orders.", "r²SCAN can give a metal moments that are too large, or that the real one lacks, and can choose the wrong order."], "caution": "The crystal's structure or ground state is in some doubt; see the notes after the results.", "structure": {"cell": {"a": 6.068, "c": 7.464}, "sites": [["Ba", "1a", 0, 0, 0], ["Ba", "2d", "1/3", "2/3", 0.326], ["Pa", "1b", 0, 0, 0.5], ["Zr", "2d", "1/3", "2/3", 0.8408], ["O", "3e", 0.5, 0, 0], ["O", "6i", 0.1721, 0.8279, 0.6765]], "relaxed_in": "r²SCAN", "starting_structure": "a calculated one from the Alexandria database"}, "values": {"mean_charges_e": {"Ba": 1.57, "Pa": 2.59, "Zr": 2.64, "O": -1.4}, "mean_basin_volumes_Å3": {"Ba": 23.7, "Pa": 16.4, "Zr": 9.9, "O": 14.5}}, "ground_state": {"method": "r²SCAN", "program": "our DFT code", "energy_above_hull_meV_per_atom": 23, "magnetic_order": "ferromagnetic", "kind_of_order_is_decided_in_this_method": false}, "notes_on_the_results": {"notes": ["The remaining notes are on the crystal's structure and ground state.", "The ground state's moments on protactinium are the spins alone, without the orbital moments that spin–orbit coupling brings. The real moments on protactinium, and their order, may be quite different, or they may vanish.", "The magnetic order is undecided, since the lowest states are too close to rank with confidence.", "The ground state's Fermi level lies about 0.1 eV above a gap of about 4.0 eV, with 1 electron between them for every 15 atoms. r²SCAN puts the filled 5f levels of protactinium too high and the empty ones too low, which can close a gap, and then makes its magnetic order unreliable. Such salts are usually insulators, so the real crystal may well have a gap."]}, "run_times": {"this_property": ["Our DFT code, r²SCAN single point with Bader charges (15 atoms, 448 k-points, spin-polarised): 42 s on 16 vCPUs (Intel Xeon)."]}}